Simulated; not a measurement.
{"material": "amorphous Ta₅₀Ti₅₀ oxide", "family": "optical oxide films and glasses", "design": {"base": "Ti", "second": "Ta", "second_percent": 50, "third": null, "third_percent": 0, "fourth": null, "fourth_percent": 0}, "nominal_atomic_percent": {"O": 69.23, "Ta": 15.38, "Ti": 15.38}, "method": "One cell of this glass, which learned potentials quenched from the melt and DFT then relaxed. One cell's values scatter about the glass's. Springs kept the hot anions from pairing. So fast a quench leaves more disorder than a real glass has, and the composition may really crystallise or unmix. VASP then calculated the cells in r²SCAN+rVV10 at one k-point, without spin. A cell counts as relaxed if no force is over 0.15 eV/Å. A learned potential proposes how the ions follow a strain or a field, and directions in which it slides are pinned. That can leave one cell's modulus a fifth too high. The moduli are Voigt's averages, an upper bound. Neighbours are counted within 1.32 times the cation's usual distance to its three nearest anions, and their means are over the cations. The mean bond length averages each kind of bond's median. The formation energy is from the elements' crystals and molecules, whose runs had their own cutoff and k-meshes, with no correction. The electrons' responses are plain r²SCAN's. The spectrum is of independent electrons on a finer mesh, with the empty bands raised by HSE06's shift. Tauc's line is fitted where α is 30,000 to 200,000 per cm, and no gap is given where it ends well below the cells' lowest transitions. The index is at 633 nm, from ε∞ in a finite field, with that spectrum's dispersion.", "check_against_measurements": {"summary": "Against measurements on dense films and bulk glasses of oxides and oxynitrides, this method's mean error, and its root-mean-square error in a change, were: density 1% low and 5% (45 cases); Young's modulus 18% low and 21% (29 cases); index 1% high and 3% (34 cases); dielectric constant κ 3% low and 37% (76 cases); Tauc gap 13% low and 23% (31 cases, and 1 with no value). Over amorphous materials of all sorts, they were 1% high and 2% for 50 bond lengths, and 1% high and 13% for 53 coordination numbers. No formation energy or thermal conductivity was compared.", "properties": {"density": {"bar": "met", "least_change_taken_as_resolved": "12%"}, "Young's modulus": {"bar": "missed, with an error in a change of 21% (23% among films), against a bar of 11% and 64% for predicting no change", "least_change_taken_as_resolved": "26%"}, "refractive index": {"bar": "missed, with an error in a change of 4.1% among films, against a bar of 3.5% and 19% for predicting no change", "least_change_taken_as_resolved": "7%"}, "dielectric constant κ": {"bar": "missed, with an error in a change of 37% (45% among films), against a bar of 15% and 90% for predicting no change", "least_change_taken_as_resolved": "57%"}, "Tauc gap": {"bar": "missed, with an error in a change of 23%, against a bar of 9% and 39% for predicting no change", "least_change_taken_as_resolved": "26%"}, "mean bond length": {"bar": "missed, with an error in a change of 2.7% among films, against a bar of 2% and 22% for predicting no change", "least_change_taken_as_resolved": "4%"}, "mean coordination number": {"bar": "missed, with an error in a change of 13% (15% among films), against a bar of 10% and 69% for predicting no change", "least_change_taken_as_resolved": "17%"}}}, "atoms_in_the_cell": {"O": 72, "Ta": 16, "Ti": 16}, "density_g_per_cm3": 6.361, "youngs_modulus_gpa": 103.957, "mean_coordination": 5.719, "mean_bond_length_angstrom": 1.963, "formation_energy_ev_per_atom": -3.146, "static_dielectric_constant": 24.782, "refractive_index": 2.301, "tauc_gap_ev": 4.285, "bulk_modulus_gpa": 85.778, "shear_modulus_gpa": 40.045, "electronic_dielectric_constant": 5.023, "hse06_gap_between_levels_at_gamma_ev": 4.442, "failures": [], "structure_from_the_learned_potential": {"cubic_cell_side_angstrom": 10.828, "positions_angstrom": {"O": [[10.186, 5.186, 0.902], [4.164, 0.458, 9.041], [10.05, 1.547, 4.738], [7.139, 2.932, 9.248], [6.394, 9.776, 6.482], [3.44, 2.696, 7.745], [3.271, 6.331, 8.481], [4.832, 2.316, 5.412], [1.56, 0.95, 7.167], [5.807, 0.036, 3.952], [8.392, 3.174, 0.811], [1.716, 5.625, 4.224], [7.369, 8.171, 0.101], [1.76, 7.006, 6.223], [0.821, 6.453, 10.042], [9.292, 4.394, 9.027], [4.537, 4.74, 3.741], [8.489, 0.748, 9.697], [9.555, 0.137, 1.108], [8.154, 9.438, 8.758], [10.27, 9.695, 3.748], [6.982, 7.614, 3.987], [8.541, 8.538, 5.684], [5.463, 8.554, 8.902], [3.721, 4.968, 6.251], [10.128, 6.856, 4.437], [9.932, 6.506, 6.956], [4.72, 2.649, 10.368], [2.091, 3.112, 5.362], [4.108, 0.095, 6.208], [3.272, 2.951, 2.556], [4.604, 8.083, 6.074], [2.357, 5.2, 1.142], [0.898, 4.87, 7.479], [8.036, 1.72, 3.225], [9.832, 10.304, 7.162], [4.401, 0.213, 1.697], [0.933, 3.749, 2.81], [0.169, 8.401, 8.158], [6.616, 5.689, 9.213], [10.655, 2.419, 0.021], [9.421, 2.001, 7.926], [5.804, 2.548, 1.905], [5.387, 8.528, 1.948], [0.141, 1.451, 2.477], [0.914, 7.418, 2.034], [2.619, 8.823, 3.986], [3.642, 6.744, 2.623], [1.551, 10.051, 1.907], [10.016, 8.752, 0.132], [9.059, 7.291, 2.101], [7.714, 1.377, 5.945], [6.927, 3.675, 4.328], [6.9, 10.683, 0.713], [2.654, 4.31, 9.692], [8.244, 4.035, 6.52], [6.65, 5.359, 1.993], [10.492, 3.956, 5.204], [7.979, 9.823, 2.911], [9.094, 3.91, 3.152], [2.783, 8.034, 0.262], [6.24, 5.875, 5.877], [1.949, 0.893, 4.423], [5.706, 3.663, 7.431], [2.28, 1.532, 0.509], [6.245, 0.764, 7.963], [1.204, 9.577, 5.858], [9.047, 7.002, 9.265], [0.738, 10.714, 9.728], [2.821, 9.284, 7.777], [4.693, 6.262, 0.231], [7.45, 7.402, 7.454]], "Ta": [[8.315, 0.522, 7.679], [4.053, 1.954, 1.198], [5.252, 4.305, 5.422], [0.319, 5.78, 5.532], [8.693, 3.015, 5.02], [2.852, 6.19, 10.333], [7.223, 3.622, 2.331], [2.752, 4.815, 2.901], [0.752, 0.526, 0.736], [8.843, 8.217, 3.704], [1.023, 10.107, 7.922], [6.507, 7.797, 5.835], [8.39, 9.8, 10.726], [2.711, 4.576, 7.836], [9.05, 2.66, 9.808], [4.782, 9.969, 7.89]], "Ti": [[10.407, 7.12, 0.833], [10.278, 3.649, 1.645], [7.246, 4.38, 8.108], [2.469, 8.263, 1.994], [5.333, 6.712, 1.829], [5.856, 0.689, 5.53], [2.749, 8.377, 5.916], [1.255, 10.073, 4.091], [6.003, 10.182, 2.2], [6.96, 7.445, 9.299], [9.275, 0.48, 2.996], [2.911, 1.674, 6.146], [10.372, 5.945, 8.742], [0.791, 2.454, 4.199], [9.26, 8.303, 7.465], [5.099, 2.165, 8.711]]}}, "structure_relaxed_by_dft": {"cubic_cell_side_angstrom": 10.79, "positions_angstrom": {"O": [[10.219, 5.158, 0.883], [4.201, 0.487, 9.138], [10.031, 1.51, 4.732], [7.132, 2.93, 9.187], [6.326, 9.708, 6.521], [3.448, 2.667, 7.741], [3.286, 6.292, 8.418], [4.831, 2.273, 5.409], [1.549, 0.934, 7.178], [5.828, 10.733, 3.979], [8.383, 3.176, 0.784], [1.717, 5.615, 4.217], [7.318, 8.137, 0.161], [1.711, 6.996, 6.217], [0.838, 6.488, 10.017], [9.273, 4.406, 8.989], [4.525, 4.715, 3.754], [8.471, 0.756, 9.672], [9.508, 0.207, 1.09], [8.106, 9.4, 8.771], [10.226, 9.645, 3.719], [6.927, 7.59, 3.932], [8.483, 8.508, 5.645], [5.411, 8.514, 8.914], [3.73, 4.966, 6.22], [10.082, 6.839, 4.415], [9.832, 6.469, 6.921], [4.701, 2.772, 10.34], [2.077, 3.108, 5.414], [4.079, 0.067, 6.236], [3.27, 2.936, 2.55], [4.566, 7.984, 5.958], [2.401, 5.17, 1.109], [0.861, 4.862, 7.435], [8.006, 1.699, 3.228], [9.786, 10.24, 7.15], [4.322, 0.22, 1.739], [0.956, 3.729, 2.808], [0.142, 8.305, 8.126], [6.602, 5.661, 9.216], [10.648, 2.407, 0.015], [9.406, 1.989, 7.885], [5.812, 2.485, 1.882], [5.268, 8.551, 1.917], [0.153, 1.436, 2.482], [0.965, 7.413, 2.026], [2.619, 8.807, 3.974], [3.658, 6.718, 2.601], [1.555, 10.032, 1.897], [9.965, 8.751, 0.202], [9.032, 7.193, 2.093], [7.683, 1.347, 5.918], [6.906, 3.663, 4.29], [6.797, 10.689, 0.656], [2.598, 4.304, 9.632], [8.203, 3.995, 6.481], [6.612, 5.33, 1.946], [10.452, 3.927, 5.172], [7.968, 9.758, 2.765], [9.075, 3.889, 3.129], [2.787, 8.053, 0.22], [6.276, 5.825, 5.863], [1.971, 0.899, 4.429], [5.683, 3.673, 7.428], [2.283, 1.527, 0.464], [6.229, 0.768, 7.942], [1.192, 9.555, 5.83], [9.0, 6.982, 9.268], [0.713, 10.642, 9.68], [2.807, 9.236, 7.769], [4.704, 6.3, 0.188], [7.392, 7.387, 7.456]], "Ta": [[8.275, 0.511, 7.672], [4.036, 1.969, 1.179], [5.263, 4.25, 5.422], [0.308, 5.761, 5.518], [8.67, 2.973, 4.975], [2.856, 6.188, 10.27], [7.205, 3.606, 2.3], [2.763, 4.827, 2.89], [0.747, 0.536, 0.705], [8.797, 8.171, 3.66], [0.984, 10.031, 7.875], [6.465, 7.745, 5.799], [8.33, 9.789, 10.732], [2.684, 4.537, 7.772], [9.045, 2.668, 9.756], [4.742, 9.962, 7.949]], "Ti": [[10.406, 7.107, 0.845], [10.277, 3.626, 1.629], [7.248, 4.41, 8.061], [2.521, 8.286, 1.95], [5.337, 6.727, 1.799], [5.842, 0.643, 5.545], [2.742, 8.344, 5.886], [1.258, 10.053, 4.055], [5.937, 10.184, 2.175], [6.912, 7.42, 9.319], [9.253, 0.462, 2.97], [2.895, 1.642, 6.165], [10.352, 5.98, 8.706], [0.801, 2.455, 4.205], [9.177, 8.266, 7.434], [5.127, 2.213, 8.719]]}}, "run_times": ["melt and quench on the learned potential PET-MAD-S 1.6 (with VASP's single points, to correct its pressure), 6 runs (104 atoms): 6,145 to 13,523 s each on 4 vCPUs (AMD EPYC, Intel Xeon).", "r²SCAN+rVV10 relaxation in VASP, 6 runs (104 atoms): 389 to 1,307 s each on 16 vCPUs (AMD EPYC, Intel Xeon).", "r²SCAN response to a field in VASP, 4 runs (104 atoms): 1,064 to 2,520 s each on 16 vCPUs (AMD EPYC).", "r²SCAN+rVV10 force constants in VASP, 4 runs (104 atoms): 626 to 996 s each on 16 vCPUs (AMD EPYC).", "r²SCAN+rVV10 elastic constants in VASP, 5 runs (104 atoms): 950 to 1,545 s each on 16 vCPUs (AMD EPYC).", "HSE06 levels in VASP, 4 runs (104 atoms): 251 to 397 s each on 16 vCPUs (AMD EPYC).", "r²SCAN optical spectrum in VASP, 4 runs (104 atoms): 522 to 839 s each on 16 vCPUs (AMD EPYC, Intel Xeon).", "r²SCAN+rVV10 elastic constants in VASP, with no result: 1,090 s on 16 vCPUs (AMD EPYC)."]}